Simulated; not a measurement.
{"series": "the step X• + H₂ → X–H + H (X is the site's own atom), at the dangling bonds in a stack of La-doped HfO₂/SiO₂ on Si(001)", "what_changes": "the site", "about": "These values are gathered from the members' own records, and the series may have further members that aren't given here. A pair of members is compared in the methods that have both. The methods disagree on it if two put it in opposite orders, each by more than any stated margin, and it's otherwise too close to tell if one is within that margin. Signs are counted likewise. A percentage is null where the mean size is within the margin. Agreement between methods doesn't show that they're right.", "quantities": [{"quantity": "the barrier from the start, in eV", "methods_and_checks": ["Plane-wave PAW DFT, with waves that fade out about a cutoff of 510 eV and end at 561, the one k-point (¼, ¼, ¼) and 0.01 eV of Gaussian smearing. A learned potential proposed each route, and r²SCAN and HSE06 each relaxed its ends and its elastic band, unless a member's note says otherwise. The other hybrids are single points on HSE06's path, and the other functionals on r²SCAN's. Each member has its own lowest route, so the partner atoms can differ, as well as what the series changes. A route has a start and an end. Each is this route's own local minimum, with the reactants or the products side by side, and their lowest form can lie well under it. A site alone was relaxed once from the clean stack's structure, with no search for lower forms. Against 10 measured activation energies of H₂'s reaction with dangling bonds and of the H's loss, with zero-point terms, HSE06 was 0.35 eV off on average (16% of their size). That missed our marks, but beat predicting no change between like cases. The others' mean misses were: HISS 0.36 eV (17%), r²SCAN 0.39 eV (18%). At the Si and Ge of a channel, its barriers counted from H₂ in the gas were on average 0.33 eV too low (21%), and its energies to free an H atom 0.48 eV too high (18%). Some of the measured barriers count from H₂ dissolved in the oxide, which could move that first error by 0.1 eV (6%) either way. Those are all in Si, SiGe, SiC or SiO₂, and no other material's, passivant's or step's energy was checked."], "members": [{"member": "a dangling bond on Si, backed by two Si and one O, at H106, 0.5 Å into the Si from interface 1, the upper (001) face of Si under SiO₂", "note": "In HSE06 and r²SCAN the H that is given off ends bonded to Si90, and not as a free atom. In HSE06 and r²SCAN an atom over 5 Å away moves by over 0.4 Å between the ends, so the energies may include a change in the stack itself.", "HSE06": 0.93, "HISS": 0.92, "LC-ωPBE": 0.91, "r²SCAN": 0.93, "r²SCAN+rVV10": 0.94, "RPBE": 1.04}, {"member": "a dangling bond on Si, backed by two Si and one O, at H117, 0.4 Å into the Si from interface 4, the lower (001) face of Si under SiO₂", "note": "In HSE06 and r²SCAN the H that is given off ends bonded to Si4, and not as a free atom.", "HSE06": 1.05, "HISS": 1.04, "LC-ωPBE": 1.03, "r²SCAN": 1.03, "r²SCAN+rVV10": 1.03, "RPBE": 1.18}], "agreement": {"margin": 0.05, "all methods": {"on_each_member's_sign": {"agree": 2, "disagree": 0}, "on_each_pair's_order": {"agree": 1, "disagree": 0}}, "HISS against HSE06": {"on_each_member's_sign": {"agree": 2, "disagree": 0}, "on_each_pair's_order": {"agree": 1, "disagree": 0}, "mean_difference": -0.01, "mean_absolute_difference_as_percent_of_the_mean_size": 1.0, "mean_absolute_difference_in_changes_between_members_as_percent_of_their_mean_size": 0.0}, "LC-ωPBE against HSE06": {"on_each_member's_sign": {"agree": 2, "disagree": 0}, "on_each_pair's_order": {"agree": 1, "disagree": 0}, "mean_difference": -0.02, "mean_absolute_difference_as_percent_of_the_mean_size": 2.0, "mean_absolute_difference_in_changes_between_members_as_percent_of_their_mean_size": 0.0}, "r²SCAN against HSE06": {"on_each_member's_sign": {"agree": 2, "disagree": 0}, "on_each_pair's_order": {"agree": 1, "disagree": 0}, "mean_difference": -0.01, "mean_absolute_difference_as_percent_of_the_mean_size": 1.0, "mean_absolute_difference_in_changes_between_members_as_percent_of_their_mean_size": 16.7}, "r²SCAN+rVV10 against HSE06": {"on_each_member's_sign": {"agree": 2, "disagree": 0}, "on_each_pair's_order": {"agree": 1, "disagree": 0}, "mean_difference": -0.005, "mean_absolute_difference_as_percent_of_the_mean_size": 1.5, "mean_absolute_difference_in_changes_between_members_as_percent_of_their_mean_size": 25.0}, "RPBE against HSE06": {"on_each_member's_sign": {"agree": 2, "disagree": 0}, "on_each_pair's_order": {"agree": 1, "disagree": 0}, "mean_difference": 0.12, "mean_absolute_difference_as_percent_of_the_mean_size": 12.1, "mean_absolute_difference_in_changes_between_members_as_percent_of_their_mean_size": 16.7}}}, {"quantity": "the top's height over the separated reactants, with the site neutral, any molecule in the gas and any carrier at the band edge of Si, in eV", "methods_and_checks": ["Plane-wave PAW DFT, with waves that fade out about a cutoff of 510 eV and end at 561, the one k-point (¼, ¼, ¼) and 0.01 eV of Gaussian smearing. A learned potential proposed each route, and r²SCAN and HSE06 each relaxed its ends and its elastic band, unless a member's note says otherwise. The other hybrids are single points on HSE06's path, and the other functionals on r²SCAN's. Each member has its own lowest route, so the partner atoms can differ, as well as what the series changes. A route has a start and an end. Each is this route's own local minimum, with the reactants or the products side by side, and their lowest form can lie well under it. A site alone was relaxed once from the clean stack's structure, with no search for lower forms. Against 10 measured activation energies of H₂'s reaction with dangling bonds and of the H's loss, with zero-point terms, HSE06 was 0.35 eV off on average (16% of their size). That missed our marks, but beat predicting no change between like cases. The others' mean misses were: HISS 0.36 eV (17%), r²SCAN 0.39 eV (18%). At the Si and Ge of a channel, its barriers counted from H₂ in the gas were on average 0.33 eV too low (21%), and its energies to free an H atom 0.48 eV too high (18%). Some of the measured barriers count from H₂ dissolved in the oxide, which could move that first error by 0.1 eV (6%) either way. Those are all in Si, SiGe, SiC or SiO₂, and no other material's, passivant's or step's energy was checked."], "members": [{"member": "a dangling bond on Si, backed by two Si and one O, at H106, 0.5 Å into the Si from interface 1, the upper (001) face of Si under SiO₂", "note": "In HSE06 and r²SCAN the H that is given off ends bonded to Si90, and not as a free atom. In HSE06 and r²SCAN an atom over 5 Å away moves by over 0.4 Å between the ends, so the energies may include a change in the stack itself.", "HSE06": 0.94, "HISS": 0.92, "LC-ωPBE": 0.92, "r²SCAN": 0.88, "r²SCAN+rVV10": 0.79, "RPBE": 1.19}, {"member": "a dangling bond on Si, backed by two Si and one O, at H117, 0.4 Å into the Si from interface 4, the lower (001) face of Si under SiO₂", "note": "In HSE06 and r²SCAN the H that is given off ends bonded to Si4, and not as a free atom.", "HSE06": 1.05, "HISS": 1.03, "LC-ωPBE": 1.05, "r²SCAN": 0.99, "r²SCAN+rVV10": 0.9, "RPBE": 1.3}], "agreement": {"margin": 0.05, "all methods": {"on_each_member's_sign": {"agree": 2, "disagree": 0}, "on_each_pair's_order": {"agree": 1, "disagree": 0}}, "HISS against HSE06": {"on_each_member's_sign": {"agree": 2, "disagree": 0}, "on_each_pair's_order": {"agree": 1, "disagree": 0}, "mean_difference": -0.02, "mean_absolute_difference_as_percent_of_the_mean_size": 2.0, "mean_absolute_difference_in_changes_between_members_as_percent_of_their_mean_size": 0.0}, "LC-ωPBE against HSE06": {"on_each_member's_sign": {"agree": 2, "disagree": 0}, "on_each_pair's_order": {"agree": 1, "disagree": 0}, "mean_difference": -0.01, "mean_absolute_difference_as_percent_of_the_mean_size": 1.0, "mean_absolute_difference_in_changes_between_members_as_percent_of_their_mean_size": 18.2}, "r²SCAN against HSE06": {"on_each_member's_sign": {"agree": 2, "disagree": 0}, "on_each_pair's_order": {"agree": 1, "disagree": 0}, "mean_difference": -0.06, "mean_absolute_difference_as_percent_of_the_mean_size": 6.0, "mean_absolute_difference_in_changes_between_members_as_percent_of_their_mean_size": 0.0}, "r²SCAN+rVV10 against HSE06": {"on_each_member's_sign": {"agree": 2, "disagree": 0}, "on_each_pair's_order": {"agree": 1, "disagree": 0}, "mean_difference": -0.15, "mean_absolute_difference_as_percent_of_the_mean_size": 15.1, "mean_absolute_difference_in_changes_between_members_as_percent_of_their_mean_size": 0.0}, "RPBE against HSE06": {"on_each_member's_sign": {"agree": 2, "disagree": 0}, "on_each_pair's_order": {"agree": 1, "disagree": 0}, "mean_difference": 0.25, "mean_absolute_difference_as_percent_of_the_mean_size": 25.1, "mean_absolute_difference_in_changes_between_members_as_percent_of_their_mean_size": 0.0}}}, {"quantity": "the reaction energy between the separated reactants and products, in eV", "methods_and_checks": ["Plane-wave PAW DFT, with waves that fade out about a cutoff of 510 eV and end at 561, the one k-point (¼, ¼, ¼) and 0.01 eV of Gaussian smearing. A learned potential proposed each route, and r²SCAN and HSE06 each relaxed its ends and its elastic band, unless a member's note says otherwise. The other hybrids are single points on HSE06's path, and the other functionals on r²SCAN's. Each member has its own lowest route, so the partner atoms can differ, as well as what the series changes. A route has a start and an end. Each is this route's own local minimum, with the reactants or the products side by side, and their lowest form can lie well under it. A site alone was relaxed once from the clean stack's structure, with no search for lower forms. Against 10 measured activation energies of H₂'s reaction with dangling bonds and of the H's loss, with zero-point terms, HSE06 was 0.35 eV off on average (16% of their size). That missed our marks, but beat predicting no change between like cases. The others' mean misses were: HISS 0.36 eV (17%), r²SCAN 0.39 eV (18%). At the Si and Ge of a channel, its barriers counted from H₂ in the gas were on average 0.33 eV too low (21%), and its energies to free an H atom 0.48 eV too high (18%). Some of the measured barriers count from H₂ dissolved in the oxide, which could move that first error by 0.1 eV (6%) either way. Those are all in Si, SiGe, SiC or SiO₂, and no other material's, passivant's or step's energy was checked."], "members": [{"member": "a dangling bond on Si, backed by two Si and one O, at H106, 0.5 Å into the Si from interface 1, the upper (001) face of Si under SiO₂", "note": "In HSE06 and r²SCAN the H that is given off ends bonded to Si90, and not as a free atom. In HSE06 and r²SCAN an atom over 5 Å away moves by over 0.4 Å between the ends, so the energies may include a change in the stack itself.", "HSE06": 0.89, "HISS": 0.82, "LC-ωPBE": 0.78, "r²SCAN": 1.01, "r²SCAN+rVV10": 0.99, "RPBE": 1.11}, {"member": "a dangling bond on Si, backed by two Si and one O, at H117, 0.4 Å into the Si from interface 4, the lower (001) face of Si under SiO₂", "note": "In HSE06 and r²SCAN the H that is given off ends bonded to Si4, and not as a free atom.", "HSE06": 0.88, "HISS": 0.81, "LC-ωPBE": 0.77, "r²SCAN": 1.0, "r²SCAN+rVV10": 0.99, "RPBE": 1.07}], "agreement": {"margin": 0.05, "all methods": {"on_each_member's_sign": {"agree": 2, "disagree": 0}, "on_each_pair's_order": {"agree": 0, "disagree": 0, "too_close_to_tell": 1}}, "HISS against HSE06": {"on_each_member's_sign": {"agree": 2, "disagree": 0}, "on_each_pair's_order": {"agree": 0, "disagree": 0, "too_close_to_tell": 1}, "mean_difference": -0.07, "mean_absolute_difference_as_percent_of_the_mean_size": 7.9, "mean_absolute_difference_in_changes_between_members_as_percent_of_their_mean_size": null}, "LC-ωPBE against HSE06": {"on_each_member's_sign": {"agree": 2, "disagree": 0}, "on_each_pair's_order": {"agree": 0, "disagree": 0, "too_close_to_tell": 1}, "mean_difference": -0.11, "mean_absolute_difference_as_percent_of_the_mean_size": 12.4, "mean_absolute_difference_in_changes_between_members_as_percent_of_their_mean_size": null}, "r²SCAN against HSE06": {"on_each_member's_sign": {"agree": 2, "disagree": 0}, "on_each_pair's_order": {"agree": 0, "disagree": 0, "too_close_to_tell": 1}, "mean_difference": 0.12, "mean_absolute_difference_as_percent_of_the_mean_size": 13.6, "mean_absolute_difference_in_changes_between_members_as_percent_of_their_mean_size": null}, "r²SCAN+rVV10 against HSE06": {"on_each_member's_sign": {"agree": 2, "disagree": 0}, "on_each_pair's_order": {"agree": 0, "disagree": 0, "too_close_to_tell": 1}, "mean_difference": 0.105, "mean_absolute_difference_as_percent_of_the_mean_size": 11.9, "mean_absolute_difference_in_changes_between_members_as_percent_of_their_mean_size": null}, "RPBE against HSE06": {"on_each_member's_sign": {"agree": 2, "disagree": 0}, "on_each_pair's_order": {"agree": 0, "disagree": 0, "too_close_to_tell": 1}, "mean_difference": 0.205, "mean_absolute_difference_as_percent_of_the_mean_size": 23.2, "mean_absolute_difference_in_changes_between_members_as_percent_of_their_mean_size": null}}}]}